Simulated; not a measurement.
{"formula": "Cd2ZnTe2Se", "space_group": "Cmc2_1", "property": "electronic permittivity and Born charges", "method": {"name": "HSE06 perturbation theory, with the ions held, on the structure from r²SCAN+rVV10", "program": "dft", "known_error": "In our tests of HSE06 on 19 crystals without moments, the electronic permittivity was typically 2% from the measured one, and at worst 35% too low."}, "notes": ["Those differ slightly, which adds to the error of any difference between the runs, and can by itself fail a check.", "The indices and the reflectance, at normal incidence, hold well below the gap and above the vibrations, and the polarisability is by Clausius and Mossotti's relation. A single permittivity is a mean over directions, and the single index and the reflectance follow from the mean electronic permittivity. The principal indices are listed lowest first, and the birefringence is their spread.", "Tensors have x along a and y in the plane of a and b, and a Born tensor is that of the atom at its site's listed position, with a row for each direction of the field.", "The structure's stability wasn't tested in HSE06.", "The values leave out spin–orbit coupling.", "The remaining notes are on the crystal's structure and ground state.", "The gap in r²SCAN+rVV10 is typically 20 to 30% too narrow, by our tests.", "With spin–orbit coupling a gap in r²SCAN+rVV10 is usually too narrow, so it needn't be nearer the real one than the gap without."], "caution": "Some of these results are doubtful; see the notes after them.", "values": {"electronic_permittivity": 6.75, "refractive_index": 2.6, "principal_refractive_indices": [2.585, 2.597, 2.61], "birefringence": 0.026, "reflectance_below_the_gap": 0.197, "electronic_polarisability_Å3_per_formula_unit": 28.3, "electronic_permittivity_tensor": [[6.81, 0, 0], [0, 6.68, 0], [0, 0, 6.74]], "born_charges_e": [{"site": "Cd", "mean": 2.17, "tensor": [[2.15, -0.03, -0.03], [0.04, 2.13, 0.02], [0.04, -0.03, 2.24]]}, {"site": "Zn", "mean": 2.09, "tensor": [[2.08, 0, 0], [0, 2.02, 0.05], [0, -0.06, 2.18]]}, {"site": "Te", "mean": -2.03, "tensor": [[-2.06, 0.1, -0.13], [0.01, -1.98, 0.08], [-0.02, 0, -2.05]]}, {"site": "Se", "mean": -2.38, "tensor": [[-2.26, 0, 0], [0, -2.33, 0.16], [0, 0.02, -2.55]]}]}, "structure": {"cell": {"a": 13.283, "b": 7.594, "c": 7.158}, "sites": [["Cd", "8b", 0.1564, 0.1779, 0], ["Zn", "4a", 0, 0.3558, 0.4768], ["Te", "8b", 0.1562, 0.1794, 0.6063], ["Se", "4a", 0, 0.3562, 0.1321]], "relaxed_in": "r²SCAN+rVV10", "starting_structure": "a calculated one from the Alexandria database"}, "ground_state": {"method": "r²SCAN+rVV10", "program": "dft", "energy_above_hull_meV_per_atom": 30, "magnetic_order": "none"}, "notes_on_the_results": {"notes": ["The field's k-mesh was a little too coarse. So HSE06's response is corrected by two thirds of the change that r²SCAN shows from that mesh to a converged one, since HSE06's electronic permittivity changed by about that share in our tests. Uncorrected, the mean electronic permittivity is 6.58.", "Where the gap without exact exchange is narrow or closed, as it is here, HSE06's electronic permittivity can be far off."]}, "run_times": {"this_property": ["HSE06 single point (12 atoms, 3×3×3 k-mesh): 31 s on 16 vCPUs (AMD EPYC).", "HSE06 DFPT permittivity and Born charges with their ground state (12 atoms, 3×3×3 k-mesh): 16 min on 32 vCPUs (AMD EPYC).", "r²SCAN DFPT permittivity and Born charges with their ground state (12 atoms, 3×3×3 k-mesh): 3.0 min on 16 vCPUs (AMD EPYC).", "r²SCAN DFPT permittivity and Born charges with their ground state (12 atoms, 72 k-points, 6×6×6 k-mesh for the density and further k-points of its own for the field's response): 8.9 min on 4 vCPUs (Intel Xeon 6975P-C).", "Together these used 10 vCPU-hours."]}}